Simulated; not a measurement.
{"material": "amorphous SiO₂/largely crystalline HfO₂ with an oxide layer of 75% Li and 25% Dy", "family": "dipole layers between amorphous silica and largely crystalline hafnia", "design": {"dopant": "Li", "codopant": "Dy", "share": 25}, "added_cations_1e14_per_cm2": {"Dy": 1.81, "Li": 5.44}, "method": "Learned potentials made this structure. NEP89 quenched the two films, and PET-MAD relaxed them, and then, with every mass set to 25 u, melted the middle of the stack at 5000 K, held it at 3200 K for 4.5 ps, cooled it to 1400 K in 9 ps and then to 100 K, and relaxed it. r²SCAN in our DFT code at 500 eV (PAW, Γ point, dipole correction) then relaxed it for up to 12 steps, towards 0.12 eV/Å. Atoms tagged 0 stayed where the potentials put them, and those tagged 2 moved as one body. The undoped stacks' and crystalline oxides' values were calculated beforehand in our DFT code, with the same PAW files. A threshold shift is the vacuum step of a blank, which is the same stack with a layer of HfO₂, less this stack's. The learned potential is poor for open 4f shells, so it melted Y in place of Dy, and only the DFT relaxation tells the two apart. There Dy is trivalent, with its 4f electrons held in the core, so their levels are left out of the gap.", "check_against_measurements": "This method missed its check: for six elements, differences between mean shifts were 0.32 V off, where 0.25 was allowed and predicting no change gives 0.44. That supports a large change's direction, and not its size. The other quantities are unchecked. Measured with Dy alone, in other stacks: about −0.25 V from a 1 nm cap, of which an unknown share reached the interface (Van Elshocht et al., Journal of Vacuum Science and Technology B 27, 209, 2009). No measured shift was compared for Li.", "limits": "There is no silicon channel, gate metal or fixed charge, and the layer was put at the interface by hand. The potentials have no explicit long-range electrostatics. PET-MAD's energies favour large dipoles more than r²SCAN's do, so it probably exaggerates differences between layers. The slab's free faces can set its gap. The melt's height is fixed by an assumed volume for each oxide, which the added thickness mostly repeats.", "note": "This is one small glass. Its step scatters from glass to glass by 0.6 to 1.2 V, depending on the layer, so only the mean of many is a prediction. A state's shares are as our DFT code divides it among the atoms, and another division would give other shares.", "caution": "Some of these results are doubtful; see the notes after them.", "zero_of_the_shifts": "The blank only adds HfO₂ to HfO₂, which should shift nothing, yet its vacuum step lies 0.26 ± 0.05 V from that of the stack with no layer, for an unknown cause. So the zero of these shifts is unsure by about that much, and those from the blank were mostly more negative than the measured ones.", "threshold_shift_of_all_cells_V": {"mean": -0.707, "standard_error": 0.075, "cells": 128, "mean_from_the_stack_with_no_layer": -0.443}, "r2SCAN": {"vacuum_step_hafnia_less_silica_eV": -1.493, "slab_gap_eV": 3.791, "highest_filled_state_shares": {"O": 0.94, "Si": 0.03, "Hf": 0.0, "Li": 0.03, "Dy": 0.0}, "lowest_empty_state_shares": {"O": 0.39, "Si": 0.0, "Hf": 0.61, "Li": 0.0, "Dy": 0.0}, "threshold_shift_V": -0.361, "largest_force_left_eV_per_angstrom": 0.112, "dopants": {"Dy": {"effective_coordination_number": 5.43, "oxygen_bond_angstrom": 2.284, "share_of_its_oxygens_on_Si": 0.69, "share_of_its_oxygens_on_Hf": 0.54}, "Li": {"effective_coordination_number": 3.27, "oxygen_bond_angstrom": 1.993, "share_of_its_oxygens_on_Si": 0.6, "share_of_its_oxygens_on_Hf": 0.55}}, "Si_O_Si_bridges": 42, "oxygens_on_one_Si": 12, "O_O_bonds": 0}, "structure_from_the_learned_potentials": {"cell_angstrom": [10.5, 10.5, 27.0], "elements": "O O O O O O O O O O Si O O Si O Si O Si Si Si O O Si O Si Si O O O O O O O O O Si Si Si Si O O O O Si Si Si Si O O O O O O Si O Si Si Si O Si Si O O O Si O O O O O O O Hf O O Hf O O O Hf Hf O Hf O Hf Hf Hf Hf O Hf O O Hf O O O Hf Hf Hf O O O O O O O O O O O O Hf Hf O Hf Hf O O O Hf O O Hf O O O O O Hf O O O O O O Hf O O Hf O O O O Hf O Li Dy Dy O O Li O O Li Li Li O Li", "tags": "00000010100110011001011100111000000101111111001101010010101110101011111111121122221111221121212211222221111222121122121111112121212212212211222211111111111111", "positions_angstrom": [[5.554, 1.892, 5.979], [6.562, 4.452, 5.471], [10.26, 9.547, 7.416], [0.335, 1.472, 8.535], [4.855, 10.169, 7.343], [3.696, 0.195, 5.003], [7.672, 6.526, 11.62], [0.95, 10.071, 5.09], [1.221, 8.818, 11.978], [6.982, 8.707, 7.444], [5.445, 3.518, 6.273], [1.342, 10.208, 14.223], [4.952, 1.412, 10.957], [2.313, 3.588, 5.907], [0.058, 5.784, 7.682], [3.393, 7.355, 9.35], [6.647, 4.31, 16.178], [0.138, 5.9, 6.067], [1.889, 1.726, 8.139], [4.723, 9.153, 13.768], [4.656, 7.613, 8.248], [1.898, 7.2, 8.708], [1.692, 8.815, 13.537], [8.028, 3.776, 9.354], [2.177, 0.62, 5.463], [10.296, 10.442, 8.745], [5.393, 5.704, 12.707], [2.552, 0.565, 11.47], [7.183, 3.913, 12.1], [8.821, 9.131, 5.386], [3.919, 3.954, 5.815], [5.776, 3.847, 7.863], [0.394, 7.495, 5.718], [2.238, 0.575, 7.071], [6.264, 9.827, 5.203], [5.807, 0.018, 11.057], [7.304, 8.705, 5.831], [3.377, 1.8, 10.748], [0.614, 6.267, 9.105], [5.453, 9.738, 12.438], [8.884, 10.408, 9.472], [6.125, 5.341, 9.998], [3.27, 8.721, 10.27], [2.528, 4.933, 11.011], [7.601, 5.665, 5.913], [6.919, 4.729, 8.667], [8.753, 10.321, 11.096], [4.433, 10.023, 15.082], [7.612, 5.646, 7.536], [3.541, 5.978, 10.209], [9.173, 5.46, 5.466], [9.888, 0.558, 11.877], [2.057, 3.175, 7.454], [10.387, 9.056, 5.874], [0.975, 9.804, 9.644], [5.102, 0.3, 5.859], [8.467, 3.768, 13.161], [5.566, 8.991, 8.209], [1.13, 5.021, 10.074], [2.015, 9.62, 10.836], [6.5, 5.37, 11.595], [7.103, 7.134, 5.376], [5.571, 7.899, 14.352], [1.957, 2.213, 5.04], [9.139, 7.202, 11.313], [1.336, 4.87, 5.557], [5.808, 9.583, 9.73], [10.124, 6.619, 12.4], [3.044, 3.348, 11.058], [9.85, 6.993, 9.855], [3.046, 1.568, 9.208], [8.625, 8.754, 11.526], [4.956, 3.222, 16.682], [1.627, 10.067, 17.407], [9.531, 9.718, 17.072], [1.512, 7.373, 20.465], [6.714, 6.932, 16.382], [8.444, 7.06, 18.343], [8.512, 6.008, 21.941], [10.262, 4.708, 21.57], [5.014, 2.124, 20.468], [5.014, 6.005, 21.937], [10.456, 5.695, 17.859], [8.437, 1.686, 18.152], [1.675, 3.364, 15.926], [8.492, 8.165, 16.524], [6.76, 9.957, 21.567], [6.765, 4.712, 21.568], [0.351, 4.75, 15.422], [6.56, 0.554, 17.867], [6.761, 8.485, 20.175], [3.337, 1.942, 16.355], [1.511, 2.123, 20.469], [10.224, 7.031, 16.43], [1.511, 8.813, 21.99], [8.51, 0.755, 21.944], [5.156, 8.372, 16.513], [10.45, 0.751, 17.802], [10.26, 9.959, 21.568], [3.263, 3.234, 20.183], [10.262, 3.235, 20.182], [8.509, 8.814, 21.987], [5.016, 3.565, 21.994], [4.763, 9.904, 17.854], [1.559, 1.944, 18.408], [8.42, 2.56, 14.313], [8.709, 4.526, 17.642], [5.009, 0.755, 21.94], [10.262, 8.484, 20.178], [3.262, 8.486, 20.178], [6.553, 1.834, 16.331], [8.512, 7.373, 20.462], [3.266, 5.93, 17.784], [1.346, 7.474, 14.352], [5.011, 7.373, 20.463], [3.263, 4.708, 21.57], [1.827, 2.492, 14.211], [1.513, 6.004, 21.938], [6.936, 9.499, 16.695], [6.815, 5.651, 17.88], [8.439, 5.103, 14.083], [7.309, 0.594, 11.302], [10.096, 6.359, 14.371], [1.563, 7.078, 18.358], [8.513, 3.566, 21.994], [8.65, 7.801, 14.571], [10.259, 5.956, 19.982], [5.015, 1.937, 18.362], [8.512, 2.122, 20.47], [5.05, 7.17, 18.319], [1.511, 3.562, 21.997], [3.254, 0.707, 19.983], [4.944, 4.631, 18.09], [3.262, 5.958, 19.983], [10.258, 0.706, 19.984], [3.152, 0.659, 17.903], [5.012, 8.813, 21.991], [6.759, 0.707, 19.983], [8.3, 2.953, 16.344], [3.516, 7.188, 16.202], [1.509, 0.754, 21.942], [6.764, 5.957, 19.98], [6.765, 3.235, 20.18], [3.26, 9.96, 21.568], [3.322, 8.482, 13.28], [2.846, 0.832, 14.738], [3.617, 6.202, 14.01], [0.009, 1.57, 13.634], [9.764, 3.384, 12.311], [1.65, 4.603, 17.747], [9.675, 3.747, 10.372], [2.371, 5.403, 12.512], [10.319, 2.109, 16.248], [6.845, 5.824, 14.771], [7.318, 7.982, 13.211], [1.228, 8.325, 16.82], [3.527, 4.526, 15.802], [7.207, 2.624, 10.597]]}, "structure_after_r2SCAN": {"cell_angstrom": [10.5, 10.5, 27.0], "elements": "O O O O O O O O O O Si O O Si O Si O Si Si Si O O Si O Si Si O O O O O O O O O Si Si Si Si O O O O Si Si Si Si O O O O O O Si O Si Si Si O Si Si O O O Si O O O O O O O Hf O O Hf O O O Hf Hf O Hf O Hf Hf Hf Hf O Hf O O Hf O O O Hf Hf Hf O O O O O O O O O O O O Hf Hf O Hf Hf O O O Hf O O Hf O O O O O Hf O O O O O O Hf O O Hf O O O O Hf O Li Dy Dy O O Li O O Li Li Li O Li", "tags": "00000010100110011001011100111000000101111111001101010010101110101011111111121122221111221121212211222221111222121122121111112121212212212211222211111111111111", "positions_angstrom": [[5.554, 1.892, 5.979], [6.562, 4.452, 5.471], [10.26, 9.547, 7.416], [0.335, 1.472, 8.535], [4.855, 10.169, 7.343], [3.696, 0.195, 5.003], [7.773, 6.53, 11.586], [0.95, 10.071, 5.09], [1.297, 8.877, 11.95], [6.982, 8.707, 7.444], [5.445, 3.518, 6.273], [1.535, 10.279, 14.164], [5.012, 1.512, 10.859], [2.313, 3.588, 5.907], [0.058, 5.784, 7.682], [3.397, 7.392, 9.337], [6.862, 4.406, 15.991], [0.138, 5.9, 6.067], [1.889, 1.726, 8.139], [4.835, 9.235, 13.667], [4.656, 7.613, 8.248], [1.914, 7.237, 8.676], [1.851, 8.878, 13.474], [8.046, 3.78, 9.325], [2.177, 0.62, 5.463], [10.296, 10.442, 8.745], [5.538, 5.678, 12.729], [2.613, 0.626, 11.448], [7.328, 3.928, 12.061], [8.821, 9.131, 5.386], [3.919, 3.954, 5.815], [5.776, 3.847, 7.863], [0.394, 7.495, 5.718], [2.238, 0.575, 7.071], [6.264, 9.827, 5.203], [5.865, 0.119, 10.976], [7.304, 8.705, 5.831], [3.421, 1.864, 10.705], [0.63, 6.316, 9.078], [5.502, 9.88, 12.354], [8.893, 10.396, 9.471], [6.155, 5.347, 10.007], [3.307, 8.78, 10.22], [2.529, 4.981, 10.998], [7.601, 5.665, 5.913], [6.919, 4.729, 8.667], [8.79, 10.359, 11.096], [4.534, 10.088, 14.987], [7.612, 5.646, 7.536], [3.55, 6.035, 10.22], [9.173, 5.46, 5.466], [9.944, 0.571, 11.864], [2.057, 3.175, 7.454], [10.387, 9.056, 5.874], [1.002, 9.834, 9.628], [5.102, 0.3, 5.859], [8.664, 3.769, 13.043], [5.566, 8.991, 8.209], [1.142, 5.079, 10.056], [2.066, 9.683, 10.798], [6.614, 5.373, 11.578], [7.103, 7.134, 5.376], [5.748, 8.014, 14.197], [1.957, 2.213, 5.04], [9.208, 7.256, 11.276], [1.336, 4.87, 5.557], [5.85, 9.626, 9.7], [10.252, 6.675, 12.307], [3.062, 3.403, 11.012], [9.876, 7.085, 9.796], [3.063, 1.579, 9.185], [8.641, 8.792, 11.532], [5.186, 3.33, 16.503], [1.837, 10.122, 17.275], [9.673, 9.893, 16.808], [1.753, 7.481, 20.243], [6.929, 7.018, 16.178], [8.648, 7.196, 18.135], [8.753, 6.115, 21.718], [10.504, 4.816, 21.347], [5.256, 2.232, 20.246], [5.256, 6.112, 21.715], [10.713, 5.784, 17.616], [8.665, 1.82, 17.965], [1.859, 3.366, 15.951], [8.694, 8.269, 16.336], [7.002, 10.064, 21.345], [7.006, 4.819, 21.346], [0.512, 4.854, 15.553], [6.804, 0.659, 17.648], [7.002, 8.592, 19.953], [3.589, 2.019, 16.154], [1.752, 2.23, 20.247], [10.44, 7.195, 16.263], [1.752, 8.921, 21.768], [8.751, 0.863, 21.722], [5.376, 8.454, 16.357], [10.672, 0.81, 17.611], [10.501, 10.066, 21.346], [3.504, 3.342, 19.961], [10.504, 3.342, 19.959], [8.75, 8.922, 21.765], [5.257, 3.672, 21.772], [5.016, 9.994, 17.703], [1.803, 2.067, 18.118], [8.622, 2.546, 14.164], [8.907, 4.647, 17.486], [5.25, 0.863, 21.718], [10.504, 8.592, 19.956], [3.503, 8.593, 19.956], [6.79, 1.943, 16.137], [8.753, 7.48, 20.24], [3.501, 6.0, 17.6], [1.527, 7.527, 14.279], [5.252, 7.48, 20.241], [3.504, 4.816, 21.348], [1.982, 2.64, 14.154], [1.754, 6.111, 21.716], [7.131, 9.602, 16.464], [7.055, 5.748, 17.681], [8.69, 5.064, 14.025], [7.366, 0.683, 11.25], [10.288, 6.401, 14.272], [1.806, 7.172, 18.133], [8.754, 3.673, 21.772], [8.837, 7.817, 14.396], [10.501, 6.063, 19.76], [5.249, 2.027, 18.149], [8.754, 2.229, 20.247], [5.285, 7.266, 18.118], [1.753, 3.67, 21.775], [3.496, 0.814, 19.761], [5.196, 4.718, 17.926], [3.503, 6.065, 19.761], [10.499, 0.814, 19.762], [3.398, 0.709, 17.683], [5.253, 8.92, 21.769], [7.0, 0.814, 19.761], [8.53, 3.075, 16.171], [3.706, 7.302, 16.035], [1.75, 0.862, 21.72], [7.005, 6.064, 19.758], [7.006, 3.343, 19.958], [3.502, 10.067, 21.346], [3.459, 8.529, 13.168], [3.053, 0.972, 14.56], [3.746, 6.246, 13.937], [0.206, 1.631, 13.561], [9.945, 3.412, 12.166], [1.916, 4.679, 17.69], [9.75, 3.745, 10.232], [2.405, 5.44, 12.508], [10.525, 2.163, 16.059], [7.025, 5.867, 14.578], [7.451, 8.115, 13.134], [1.573, 8.358, 16.558], [3.704, 4.634, 15.713], [7.271, 2.636, 10.576]]}, "notes_on_the_results": {"known_limit": "Where our DFT code holds a lanthanide's 4f shell in the core, it uses pslibrary's PAW files with an added f projector. That projector was set by agreement with VASP, so a repeat in VASP isn't wholly independent. "}, "run_times": ["melt and quench of 2 cells with the learned potential PET-MAD, 64 runs (158 atoms): 2,567 to 4,824 s each on 4 vCPUs (AMD EPYC, Intel Xeon).", "r²SCAN relaxation in our DFT code, 128 runs (158 atoms): 110 to 700 s each on 16 vCPUs (AMD EPYC, Intel Xeon).", "HSE06 single point in our DFT code, 4 runs (158 atoms): 462 to 659 s each on 16 vCPUs (AMD EPYC)."]}